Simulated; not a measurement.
{"formula": "TiFeGe2", "space_group": "P4/nmm", "property": "altermagnetism and spin splitting", "method": {"name": "r²SCAN", "program": "dft", "known_error": "Its classing of a given order agreed with a second analysis for all 137 antiferromagnets in our tests, so it is as sure as the calculated order and structure."}, "notes": ["These values belong to the calculated collinear order, which may well not be the real one, and another order would have others.", "The remaining notes are on the crystal's structure and ground state.", "r²SCAN puts the magnetic metals Cr, Fe and Co too low in energy beside many of their compounds, so one that has been made can seem unstable, most of all where that element is among its competing phases.", "r²SCAN can give a metal moments that are too large, or that the real one lacks, and can choose the wrong order."], "structure": {"origin_choice": 2, "cell": {"a": 3.636, "c": 9.042}, "sites": [["Ti", "2c", 0.25, 0.25, 0.2721], ["Fe", "2a", 0.75, 0.25, 0], ["Ge", "2b", 0.75, 0.25, 0.5], ["Ge", "2c", 0.25, 0.25, 0.8108]], "relaxed_in": "r²SCAN", "starting_structure": "a guess, made by putting other elements into a known structure and scaling its cell"}, "values": {"is_altermagnet": false, "largest_spin_moment_within_a_sphere_μB": 2.83}, "ground_state": {"method": "r²SCAN", "program": "dft", "energy_above_hull_meV_per_atom": 35, "magnetic_order": "antiferromagnetic"}, "notes_on_the_results": {"notes": ["In the calculated order, spins are parallel out to 8.13 Å, and opposed in all of the Fe–Fe pairs at 9.04 Å and in none at 9.27 Å. The real crystal's pattern can be another.", "It isn't an altermagnet, since a translation takes one spin's atoms to the other's, which makes the two spins' bands the same at every k-point. None of the orders that were searched is one."]}}